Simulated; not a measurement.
{"formula": "Pd6AlSe2", "space_group": "I4mm", "property": "orbital make-up of the electronic states", "method": {"name": "r²SCAN, with Löwdin's projections of the states", "program": "our DFT code", "known_error": "In our tests on 61 crystals, our DFT code and VASP agreed within 0.05 eV on a centre and 1 point on a share nine times in ten, but another choice of orbitals often changes a share by 10 to 60% of itself, and typically moves a centre by 0.1 eV, or by 0.3 for an early metal's d and 0.7 for a metal's p."}, "notes": ["Our DFT code projects the states on free atoms' orbitals, made orthogonal by Löwdin's method, and our own script averages over energy, so counts and shares are approximate.", "A shell's centre is the mean energy of the middle 80% of its filled states, over all its element's atoms, and its marks are the means around their 10% and 90% points. Its count includes its share of the bonds, so a formally empty shell has one too.", "Energies are from the Fermi level, and states are counted down to −12 eV, or −17 for Al 3p and Se 4p. A shell may have gaps between its marks, so its centre is a mean and needn't be a level. Weight in a distant band can pull a mark far out, and the centre too.", "Densities of states are of both spins, and are converged to about 5%, except beside narrow peaks and in dips. Those at the Fermi level are averaged over about 0.1 eV, so beside a steep edge they take in its tail.", "The rest of the states lies in shells that aren't named, such as most elements' outer s, or in no orbital, as between the atoms. Most metals' empty p shells aren't projected on, so their neighbours' counts and shares take in part of that weight.", "These states are calculated without spin–orbit coupling, which would split Se 4p."], "values": {"filled_shells": {"Pd 4d": {"electrons_per_atom": 9.2, "centre_eV": -2.96, "lower_mark_eV": -5.2, "upper_mark_eV": -1.1}, "Al 3p": {"electrons_per_atom": 2.0, "centre_eV": -4.02, "lower_mark_eV": -6.1, "upper_mark_eV": -1.3}, "Se 4p": {"electrons_per_atom": 4.3, "centre_eV": -4.34, "lower_mark_eV": -6.2, "upper_mark_eV": -0.8}}, "states_at_the_fermi_level_per_eV_per_atom": 0.45, "mean_states_per_eV_per_atom_in_ranges_from_the_fermi_level": {"−1.5 to 0 eV": 0.88, "−0.3 to 0 eV": 0.59, "0 to 0.3 eV": 0.42, "0 to 1.5 eV": 0.39}, "shares_at_the_fermi_level_percent": {"Pd 4d": 58, "Se 4p": 31, "Al 3p": 3, "the rest": 9}, "states_at_the_fermi_level_per_eV_per_atom_of_its_element": {"Pd 4d": 0.39, "Al 3p": 0.11, "Se 4p": 0.63}}, "structure": {"cell": {"a": 3.925, "c": 19.82}, "sites": [["Pd", "2a", 0, 0, 0], ["Pd", "2a", 0, 0, 0.2945], ["Pd", "4b", 0, 0.5, 0.0952], ["Pd", "4b", 0, 0.5, 0.4047], ["Al", "2a", 0, 0, 0.4981], ["Se", "2a", 0, 0, 0.1722], ["Se", "2a", 0, 0, 0.8176]], "relaxed_in": "r²SCAN", "starting_structure": "a calculated one, made by putting other elements into a structure from the Materials Project or the Crystallography Open Database and relaxing it with the learned potential PET-OMat"}, "ground_state": {"method": "r²SCAN", "program": "our DFT code", "energy_above_hull_meV_per_atom": 28, "magnetic_order": "none"}, "notes_on_the_results": {"notes": ["Within 1.5 eV of the Fermi level the density of states, per eV and atom and averaged over about 0.1 eV, is highest (1.67) at the lower end of that range. Within 1.5 eV of the Fermi level it is lowest (0.25) at the upper end of that range."]}, "run_times": {"this_property": ["Our DFT code, r²SCAN single point with density of states (9 atoms, 9×9×9 k-mesh, 17×17×17 k-mesh for the density of states): 52 s on 16 vCPUs (AMD EPYC)."]}}